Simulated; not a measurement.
{"formula": "RbNbBr3Cl3", "space_group": "R3m", "property": "refractive index and optical absorption", "method": {"name": "r²SCAN+rVV10 by independent particles, moved to HSE06's gap, without excitons, local fields, phonons or spin–orbit coupling", "program": "dft", "known_error": "In our tests on 54 crystals with direct gaps over 1.2 eV, it missed the refractive index measured below the gap by 3% on average, while Abbe numbers were about a quarter too high, and absorption near the edge was often only half the measured."}, "notes": ["The onsets share the error of HSE06's gap. We have no test on such crystals, and in our tests on other compounds of early transition metals HSE06 was usually wider than the measured gap, mostly an edge of absorption, by 0.4 to 1.0 eV.", "The remaining notes are on the crystal's structure and ground state.", "The gap of a halide in r²SCAN+rVV10 is typically 25 to 35% too narrow, by our tests."], "caution": "Some of these results are doubtful; see the notes after them.", "values": {"refractive_index_at_long_wavelengths": 2.05, "electronic_permittivity": 4.19, "refractive_index_at_589_nm": 2.29, "refractive_index_at_589_nm_by_polarisation": {"across c": 2.31, "along c": 2.24}, "birefringence_at_long_wavelengths": 0.018, "birefringence_at_589_nm": 0.069, "abbe_number": null, "onset_of_direct_absorption_at_1_per_μm_eV": 2.45, "onset_above_band_gap_eV": 0.03, "onset_of_direct_absorption_at_10_per_μm_eV": 2.79, "direct_absorption_at_589_nm_per_μm": 0, "efficiency_of_an_ideal_solar_cell_0.5_μm_thick_by_direct_absorption_percent": 13.4}, "structure": {"cell": {"a": 7.269, "c": 17.283}, "sites": [["Rb", "3a", 0, 0, 0], ["Nb", "3a", 0, 0, 0.2528], ["Br", "9b", 0.1633, 0.8367, 0.3374], ["Cl", "9b", 0.1792, 0.8208, 0.8409]], "relaxed_in": "r²SCAN+rVV10", "starting_structure": "a calculated one, made by putting other elements into a structure from the Materials Project or the Crystallography Open Database and relaxing it with the learned potential PET-OMat"}, "ground_state": {"method": "r²SCAN+rVV10", "program": "dft", "energy_above_hull_meV_per_atom": 33, "magnetic_order": "none"}, "notes_on_the_results": {"notes": ["Every transition is moved up by 0.70 eV, which makes the least direct gap 2.44 eV, as in HSE06. The band gap in HSE06 is 2.42 eV, and without phonons nothing is absorbed between the two.", "The transition across r²SCAN+rVV10's least direct gap, at Γ, is weak: its Kane energy 2|p|²/m is 0.22 eV, as a mean over polarisations (0.33 across c and 0.00 along c). Several states lie at each end, and the Kane energy is summed over those at one end. The first transition at that point whose mean Kane energy is 1 eV or more lies 0.72 eV higher.", "Some polarisation reaches 1 per μm at 2.44 eV, and at 2.62 eV all of them do, a spread of 0.18 eV. By axis, it is first reached at 2.44 eV across c and 2.62 eV along c.", "Up to 9 eV, the mean ε₂, smoothed by 0.1 eV, has 5 peaks, of which the lowest in energy and the most prominent are 6.2 at 3.3 eV, 4.4 at 3.9 eV, 3.8 at 6.5 eV and 2.5 at 7.7 eV.", "The mean index rises by 0.3435 from 656 to 486 nm, for an Abbe number of 3.8, which doesn't count, since the crystal absorbs at or near those wavelengths.", "Sunlight (AM1.5G) offers 7.2 mA/cm² above the band gap of 2.42 eV, of which a film 500 nm thick on a mirror, with no reflection at its front, absorbs 6.9. With only the radiative loss of a perfect absorber with that gap, a film's efficiency would be 13.4%.", "Spin–orbit coupling, which is left out, narrows the least direct gap by 0.15 eV, and may move the onsets by as much."]}, "run_times": {"this_property": ["HSE06 single point with band energies (8 atoms, 50 k-points, bands at 2 k-points): 19 s on 16 vCPUs (AMD EPYC).", "r²SCAN+rVV10 single point with independent-particle optics (8 atoms, 4×4×4 k-mesh, 83 bands, k·p interpolation between the k-points): 20 s on 4 vCPUs (AMD EPYC).", "r²SCAN+rVV10 single point with independent-particle optics (8 atoms, 4×4×4 k-mesh, 1 k-point for the optics, 22 empty bands): 17 s on 4 vCPUs (AMD EPYC).", "Together these used 7.5 vCPU-minutes."]}}